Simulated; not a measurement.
{"formula": "BaPdTeO6", "space_group": "P312", "property": "point defect", "of": {"defect": "K on Ba's site"}, "method": {"name": "DD-RSH-CAM supercell at one k-point, with the atoms held where r²SCAN left them after a search in PBEsol, and corrected for its size", "program": "VASP 6.6.1, with our DFT code for the band gap and the permittivities, and pydefect 0.10.1 for the correction", "known_error": "Four deep acceptors' levels were 0.4 to 1.2 eV deeper than measured."}, "notes": ["Charges from +1 to −1 were calculated, in a supercell of 72 atoms whose images lie 10.4 Å apart. There, at one mean-value k-point, away from Γ, VASP relaxed ten defect structures with PBEsol, and then, with r²SCAN, the best at each charge that the defect held. A relaxation stops, often at its first step in the second functional, once it is predicted to gain under 4 meV more in the first or 8 meV in the second, and that gain is counted. One that runs out of steps may have up to 50 meV left. The size correction (after Kumagai and Oba) uses a static permittivity of 7.7 to 11.4 by axis.", "Only the nearest neighbours are listed, so longer bonds may be left out.", "The remaining notes are on the crystal's structure and ground state.", "In our tests on compounds of Rh, Ir, Pd, Pt or Au with oxygen or a halogen, the gap in r²SCAN was typically 30 to 50% narrower than HSE06's, which may itself be too wide."], "caution": "Some of these results are doubtful; see the notes after them.", "values": {"host_band_gap_eV": 4.93, "stable_charges": [0, -1], "further_charges_may_be_stable": true, "transition_levels": [{"charges": "0/-1", "above_valence_band_eV": 1.43, "below_conduction_band_eV": 3.49}]}, "structure": {"cell": {"a": 5.22, "c": 5.841}, "sites": [["Ba", "1a", 0, 0, 0], ["Pd", "1d", "1/3", "2/3", 0.5], ["Te", "1f", "2/3", "1/3", 0.5], ["O", "6l", 0.3798, 0.0095, 0.6873]], "relaxed_in": "r²SCAN", "starting_structure": "a calculated one from the Alexandria database"}, "ground_state": {"method": "r²SCAN", "program": "our DFT code", "energy_above_hull_meV_per_atom": 0, "magnetic_order": "none"}, "notes_on_the_results": {"notes": ["VASP then ran DD-RSH-CAM on two of the defect's structures and on the perfect cell, with the atoms held. Those are the states that were stable in r²SCAN or might become so, and the hybrid hasn't tested any other charge. The valence-band top is the perfect cell's highest level, moved by r²SCAN's step from its k-point to the true top, and the gap of 4.9 eV is DD-RSH-CAM's by our DFT code. These values leave out spin–orbit coupling, which narrows the ground state's gap by 0.05 eV. DD-RSH-CAM's share of exact exchange falls from 100% at short range to 23% at long range, which is the inverse of the crystal's electronic permittivity, and is half way between at 0.4 Å. Where a band edge is made of d levels whose shell isn't full, DD-RSH-CAM's gap can be far too wide: by 1 to 3 eV in the monoxides from MnO to NiO (Liu et al., 2020, J. Phys.: Condens. Matter 32, 015502). In our tests it is 0.7 eV too wide in TiO₂, whose shell is empty, and in LiCoO₂, whose cobalt has no moment, it is 6.5 eV where HSE06 gives 4.2.", "As the Fermi level rises through the gap, the defect's charge goes from 0 to −1. (0/−1) lies 1.43 eV above the valence-band top and 3.49 eV below the conduction-band bottom. No positive state was found to be stable in the gap (but no starting structure put a second hole into the first one's distortion).", "Counting from the valence-band top, the study from r²SCAN's energies, in HSE06's gap of 3.3 eV, has (0/−1) at 0.63 eV. That puts (0/−1) 2.69 eV below HSE06's conduction-band bottom. That study's energy at a charge of 0 isn't plain r²SCAN's, whose self-interaction tends to spread a carrier. The trapped hole's energy is taken from its orbital, as calculated in the same structure without that carrier.", "At a charge of −1, it has 6 O at 2.70 Å, where Ba had 6 O at 2.68 Å. At a charge of 0, with one unpaired electron and 77% of the atoms' spin on one O, it has 6 O at 2.65 to 2.77 Å, where Ba had 6 O at 2.68 Å.", "At a charge of 0, DD-RSH-CAM leaves a force of 3.2 eV/Å, net of any in the perfect cell, on an atom, so that state might gain up to some tenths of an eV by relaxing. With self-interaction taken out, the study in r²SCAN traps a hole 0.63 eV from the valence-band top, at a charge of 0. Methods can differ by half an eV or more on such a carrier, even on one structure."]}, "run_times": {"this_property": ["Our DFT code, r²SCAN DFPT permittivity and Born charges with their ground state (9 atoms, 5×5×5 k-mesh, further k-points of its own for the field's response): 51 s on 4 vCPUs (Intel Xeon Platinum 8124M).", "Our DFT code, RPA@r²SCAN dielectric matrix at one q-point with its ground state (9 atoms, 3 k-points, 1,237 empty bands, 150 eV screening cutoff): 15 s on 16 vCPUs (Intel Xeon).", "Our DFT code, DD-RSH-CAM single point (9 atoms, 81 k-points): 25 s on 16 vCPUs (Intel Xeon).", "Our DFT code, DD-RSH-CAM's screened stand-in single point with band energies (9 atoms, 81 k-points, bands at 1 k-point): 50 s on 16 vCPUs (Intel Xeon).", "Our DFT code, r²SCAN single point (9 atoms, 81 k-points): 12 s on 4 vCPUs (Intel Xeon).", "Our DFT code, HSE06 single point with band energies (9 atoms, 81 k-points, bands at 1 k-point): 19 s on 16 vCPUs (AMD EPYC).", "Our DFT code, r²SCAN single point with band energies (9 atoms, 180 k-points, bands at 4 k-points): 16 s on 4 vCPUs (Intel Xeon).", "Our DFT code, r²SCAN DFPT Γ-point phonons, permittivity and Born charges with their ground state (9 atoms, 5×5×5 k-mesh, further k-points of its own for the field's response): 25 s on 16 vCPUs (AMD EPYC).", "pydefect, finite-size charge corrections, 13 runs: 2 s each on 4 vCPUs, summing to 26 s.", "Its runs, timed or not, include those on the perfect crystal, and the semilocal search for the defect's structures."]}}